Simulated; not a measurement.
{"formula": "NiAlCrO4", "space_group": "P4_1", "property": "a calculation that gave no result", "of": {"calculation": "magnetocrystalline anisotropy", "settings": {"functional": "r2SCAN", "self-consistent": false}}, "method": {"name": "magnetocrystalline anisotropy, for the crystal as relaxed in r²SCAN+U (U = 2.4 eV on Ni and 1 eV on Cr)", "program": "dft"}, "notes": ["The remaining notes are on the crystal's structure and ground state.", "In our tests on oxides, the gap in r²SCAN with a U missed measured ones by 0.5 eV on average, and was about as often too wide as too narrow.", "r²SCAN+U can choose the wrong magnetic order, or give one to a crystal that really has none.", "With a U, an order of the d orbitals can distort a crystal far more than it really does."], "structure": {"cell": {"a": 5.771, "c": 8.297}, "sites": [["Ni", "4a", 0.2389, 0.2565, 0], ["Al", "4a", 0.2579, 0.5101, 0.3772], ["Cr", "4a", 0.0104, 0.7411, 0.1193], ["O", "4a", 0.0277, 0.2689, 0.3805], ["O", "4a", 0.035, 0.7528, 0.3581], ["O", "4a", 0.2487, 0.4871, 0.6084], ["O", "4a", 0.2729, 0.5197, 0.1481]], "relaxed_in": "r²SCAN+U (U = 2.4 eV on Ni and 1 eV on Cr)", "starting_structure": "a calculated one from the Open Quantum Materials Database"}, "ground_state": {"method": "r²SCAN+U", "program": "dft", "energy_above_hull_meV_per_atom": 35, "magnetic_order": "ferrimagnetic"}, "notes_on_the_results": {"notes": ["The anisotropy is not settled, since the spins' response to spin–orbit coupling comes out unstable. An unstable response may be the method's fault, or the calculated collinear order may be no minimum.", "The remaining notes are on the crystal's structure and ground state.", "The crystal's relaxation began in space group P4_122 with 28 atoms in the primitive cell, and didn't keep that symmetry."]}, "run_times": {"this_calculation": ["r²SCAN single point with force-theorem magnetic anisotropy, stopped by an error, 3 runs (28 atoms, 32 k-points, spin-polarised): 45 to 89 s each on 16 vCPUs (AMD EPYC), summing to 3.2 min."]}}